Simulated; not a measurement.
{"molecule": "SF", "what": "The cross section and rate for the ionisation of sulfur monofluoride by electrons, with its polarisability, in the gas", "formula": "FS", "about": "Each species is calculated as one molecule in vacuum, in its lowest form found. Molecules are chosen to fill series, and some have never been made.", "series": ["The ions of MF, in the gas", "The ions of SX, in the gas", "The ions of SOₙF, in the gas", "The ions of SFₙ, in the gas"], "method": {"structure": "The lowest form found of the neutral, a doublet, from starts that the learned potential OrbMol-v2 proposed. It was relaxed in ωB97X-D3(BJ), in PySCF.", "cross_section": "The binary-encounter-Bethe (BEB) model of Kim and Rudd (Phys. Rev. A 50, 3954), a formula with no fitted constant, on the binding and kinetic energies of Hartree–Fock orbitals from PySCF 2.15.1. Those are in def2-TZVP. The level with the largest share (95%) of the orbital that ωB97X-D3(BJ)'s ion lacks is moved to ωB97M-V's vertical ionisation energy, as is any that lies above that, and the others keep Hartree–Fock's energies, which are often too deep. The rates depend strongly on those levels, so they're rougher than the peak. It's the total over all the ions that a collision gives, but leaves out excitation followed by autoionisation. Orbitals of like energies are listed together. Atoms beyond Ne have that basis uncontracted, and SBKJC core potentials, after Huo and Kim (Chem. Phys. Lett. 319, 576). Ionisation from those cores is left out.", "on_G₀W₀'s_levels": "The same sum, on ωB97X-D3(BJ)'s orbitals in that basis, with their binding energies from PySCF's G₀W₀ (density-fitted, by analytic continuation), and with no level moved. Each estimates a band of the photoelectron spectrum, without spin–orbit coupling, though beyond about 20 eV a real band often breaks up into satellites. Levels that DFT puts deeper than 40 eV only keep DFT's energies, and are marked so. A level's make-up is Löwdin's, in the free atoms' orbitals. Each spin has levels of its own, which only roughly stand for the ion's multiplets.", "dipole_and_polarisability": "ωB97M-V without its VV10 term, in PySCF, with all electrons in x2c-TZVPPall and diffuse functions. The polarisability is the electronic part alone, from the dipole in small static fields."}, "checks_against_measurements": ["On 13 measured peak cross sections of main-group molecules (etchants, CO2 and halides of Si, Ga, Ge and Sn), BEB on Hartree–Fock's levels is off by a mean of 1.54 Å² (20.6%), and it misses the limits that were set beforehand (20% in values, 50% in their differences, and 85% of those with the right sign). Its mean signed error is -9.8%, and its largest is 3.71 Å². Its differences between related molecules are 38% off, and 10 of the 11 that are clearly not zero have the right sign. On those 13, BEB on G₀W₀'s levels is off by 22.7%, and misses the limits too. On 7 more (alcohols, oxides of nitrogen and C2H2), which are too few to judge, the two are off by 12.5% and 20.6%, or 16.1% and 19.5% with a rough value for SiMe4.", "The rates, and the cross sections away from the peak, aren't checked.", "On 240 measured photoelectron bands up to 20 eV, of 50 small closed-shell molecules with no metal (matched in order), G₀W₀ is off by a mean of 0.24 eV (1.6%) and at most 1.0 eV, which passes the limit of 3% that was set beforehand. On 58 measured first bands of closed shells, many with heavy atoms, G₀W₀ is off by a mean of 0.15 eV (1.3%) and at most 0.5 eV, which passes the limit of 3% that was set beforehand. Radicals' aren't checked.", "On 16 measured polarisabilities (of hydrides, halides, three metallocenes and OsO4), ωB97M-V is off by a mean of 0.31 Å³ (3.6%), which passes the limit of 6% that was set beforehand, as do its trends. It had no case like this one, so this counts as unchecked."], "vertical_ionisation_energy_eV": {"ωB97M-V": 10.29, "PBE0-D3(BJ)": 10.25, "r²SCAN-D4": 10.14, "B2GP-PLYP-D3(BJ)": 10.2, "CCSD(T)": 10.25}, "Hartree–Fock_orbitals_[binding_eV,kinetic_eV,electrons]": [[10.5, 27.4, 1, "moved to the ionisation energy"], [11.0, 28.3, 1], [12.9, 31.8, 1], [17.6, 48.9, 1], [18.4, 79.0, 1], [18.6, 58.8, 1], [19.4, 79.4, 2], [19.9, 76.4, 1], [24.7, 41.7, 1], [26.8, 33.2, 1], [44.5, 99.4, 2], [716.6, 1013.4, 2]], "BEB_cross_section_Å²": {"12 eV": 0.177, "15 eV": 0.622, "20 eV": 1.32, "30 eV": 2.58, "50 eV": 3.74, "70 eV": 4.07, "100 eV": 4.07, "200 eV": 3.38, "500 eV": 2.06, "1000 eV": 1.27}, "its_peak": {"eV": 83, "Å²": 4.11}, "BEB_rate_coefficient_for_Maxwellian_electrons_m³_per_s": {"kT = 2 eV": {"value": 9.4e-17, "with_the_methods'_highest_and_lowest_ionisation_energies": [9.4e-17, 1e-16]}, "kT = 3 eV": {"value": 7.8e-16, "with_the_methods'_highest_and_lowest_ionisation_energies": [7.8e-16, 8.1e-16]}, "kT = 5 eV": {"value": 5e-15, "with_the_methods'_highest_and_lowest_ionisation_energies": [5e-15, 5.1e-15]}, "kT = 10 eV": {"value": 2.6e-14, "with_the_methods'_highest_and_lowest_ionisation_energies": [2.6e-14, 2.7e-14]}}, "on_G₀W₀'s_levels": {"G₀W₀_levels_[binding_eV,kinetic_eV,electrons,make-up]": [[10.2, 31.2, 1, "88% S 3p"], [10.7, 32.0, 1, "87% S 3p"], [11.8, 35.0, 1, "84% S 3p"], [16.6, 76.4, 1, "89% F 2p"], [17.0, 55.0, 1, "48% F 2p, 27% S 3s"], [17.2, 76.4, 2, "88% F 2p"], [17.5, 74.1, 1, "84% F 2p"], [17.6, 60.1, 1, "55% F 2p, 21% S 3p"], [22.8, 40.0, 1, "61% S 3s, 30% F 2p"], [23.7, 35.5, 1, "68% S 3s, 23% F 2p"], [38.6, 98.6, 2, "84% F 2s"], [675.1, 1012.9, 2, "100% F 1s", "DFT's"]], "BEB_cross_section_Å²": {"12 eV": 0.198, "15 eV": 0.68, "20 eV": 1.5, "30 eV": 2.9, "50 eV": 4.14, "70 eV": 4.49, "100 eV": 4.48, "200 eV": 3.7, "500 eV": 2.26, "1000 eV": 1.39}, "its_peak": {"eV": 82, "Å²": 4.53}, "BEB_rate_coefficient_for_Maxwellian_electrons_m³_per_s": {"kT = 2 eV": 1.1e-16, "kT = 3 eV": 8.7e-16, "kT = 5 eV": 5.6e-15, "kT = 10 eV": 2.9e-14}, "agreement": "Its first level, at 10.23 eV, is within 1% of ωB97M-V's vertical ionisation energy without its spin–orbit shift. Its peak is 10% above that on Hartree–Fock's levels, and its rate at kT = 3 eV is 12% above theirs."}, "in_ωB97M-V": {"dipole_moment_D": 0.78, "mean_polarisability_Å³": 3.31}, "atoms_in_ωB97X-D3(BJ)_Å": "S 0.000 0.000 0.000; F -0.127 0.192 1.581", "run_times": ["ωB97X-D3(BJ) relaxations of a neutral species, with its vibrations, and its single points in four functionals and with spin–orbit coupling, and its ions at that structure, its Hartree–Fock orbitals and its dipole in small fields, in PySCF (2 atoms): 64 s on 4 vCPUs (AMD EPYC).", "ωB97X-D3(BJ) single points of a neutral and its cation, with the neutral's Hartree–Fock orbitals and G0W0 levels, in PySCF (2 atoms): 14 s on 4 vCPUs (AMD EPYC)."]}